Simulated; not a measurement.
{"film": "TiSi2", "face": "C49-TiSi₂(021)", "precursor": "Ti(N(CH3)2)3Cp", "co_reactants": ["SiH4", "H2"], "abbreviations": {"CpH": "cyclopentadiene, C5H6", "Cp": "cyclopentadienyl, C5H5"}, "about": "A calculated cycle of thermal atomic layer deposition (ALD), in growth on one face of the film itself, so it says nothing of nucleation on another material. Its values are calculated, and use a measurement only where they say so. The precursor and the process may never have been tried, and volatility wasn't calculated. * marks an adsorbed species, (g) a gas and (s) a solid. Formulas show which atoms are joined, and no multiple bonds.", "caveat": "In rev-vdW-DF2's tests of this slab with Cl, CO and an adatom, a finer k-mesh than the energies' moved an energy of adsorption by up to 0.010 eV (0.7%), a wider cell (where the site was the same) by 0.01 eV (0.8%), and more held layers by 0.04 eV (3.3%), where the percentages are of those energies' mean size. By rev-vdW-DF2's static energies this ending would take up more Si even at the film's Si-poor limit, so a lone fragment here binds to a face that would probably be partly covered. The solid TiSi2 of a cycle's reactions is the usual form, against which this one's static energy is -0.015 eV an atom in rev-vdW-DF2. The film is taken to be this form of the crystal, though it may grow in another, or be amorphous.", "series": ["Thermal ALD on C49-TiSi₂(021) with SiH4 and then H2, in which the metal's precursor changes", "Thermal ALD on C49-TiSi₂(021) from Ti(N(CH3)2)3Cp, in which the co-reactant changes", "Thermal ALD from Ti(N(CH3)2)3Cp and SiH4 and then H2, in which the film or its face changes"], "conditions": "Ti(N(CH3)2)3Cp at 10 Pa for 2 s, then SiH4 at 100 Pa for 10 s, then H2 at 100 Pa for 10 s, each followed by 5 s in vacuum.", "method": {"slab": "The slab was cut from the crystal at rev-vdW-DF2's lattice (a = 3.537, b = 13.585, c = 3.572 Å), and is 8.6 Å thick, with its lowest 56% of atoms held and Si outermost. In rev-vdW-DF2 it had the lowest surface energy, by only 0.1%, of 34 endings of 9 low-index faces that aren't polar, each in its smallest cell, at chemical potentials midway between those of the film's equilibria with its two neighbouring solids.", "dft": "Plane-wave PAW DFT in our DFT code. Each adsorbed fragment and each step was calculated alone on a slab about 11 to 14 Å wide. Learned potentials proposed poses and paths, and rev-vdW-DF2 gave the structures and the adsorbates' harmonic vibrations. r²SCAN+rVV10, optB88-vdW and RPBE are single points on those. optB88-vdW is close kin to rev-vdW-DF2, so their agreement shows little. RPBE has no dispersion, and can leave a molecule unbound on those structures, which acts as a false barrier to its landing, so its kinetics means little for bulky precursors.", "network": "The steps were listed by rule: the loss of each ligand, the scissions of small fragments, chosen transfers of H and of ligands, and the ways to volatile products. A step outside that list may be faster. A metal complex or silane that any of our cycles doses is taken only in the pose in which it lands, even where a step makes it on the face. Some have a form that is lower by 0.2 to about 2 eV, so such a step can be far too slow. A larger ligand breaks down only by the one or two routes that a rough search with the learned potential PET-MAD found easiest, and takes H in one order. That choice matters: for one Ru precursor, adding other cycles' carbon fragments cut the growth 7 to 600 times, and the precursor's own deposition thousands of times.", "rates": "Harmonic transition-state theory, on the adsorbates' own modes less a saddle's lowest, with those under 50 cm⁻¹ raised to that, and ideal gases with their full entropy. There's no tunnelling, and equivalent paths count once. Diffusion and a molecule's landing in its adsorbed state are assumed to have no barrier. An atom joins or leaves a solid, with no barrier, as a bare adatom. On a flat face a lone one usually lies well above the solid, so the last ligand may leave more easily at a real step or island. A metal atom can also do so with one of the face's O, as at a kink, and in a further run with one halogen. Either can give etching, which may or may not be real. Where DFT's layers of a compound film's own elements, or of Al or Zn, gather into islands, atoms also pass straight between those and the solids, which can speed etching as well as growth, though a step's values are a lone adatom's. Other atoms first have to leave theirs.", "simulation": "Our own mean-field rate equations, with 15 sites a nm² and nothing fitted to measurements, ran from the clean face for up to 100 cycles. Residues can go on building up for thousands, so even a growth that isn't marked as still changing may later fall, or stop. By-products never return, one with a metal, Si or B but no C or H leaves no faster than its vapour pressure in that functional allows (where it isn't also a reactant, and the calculated solids and 100 Pa of O2 can make it up; RPBE's is often many powers of ten above the others', and can give false etching), and the face keeps its structure. In a cycle, residues stay on top and block the face, and a solid that their chemical potentials favour is only noted. The precursor was also run by itself, on the steps that all its cycles on this face share, and once more with its metal's carbides, nitrides, oxides and phosphides free to grow and one atomic layer of the film within reach. Any carbon of its own can also become graphite, with no barrier, in a third such run, and in no other. In those three its own O, and its N except on a nitride, are crowded as its other fragments are. No other solid has a surface of its own, so the model can miss the growth of an oxide that ends a real window. The cycles ended sooner only where they repeated exactly, or were very slow to integrate. Any others are marked as still changing if their deposit varied by over 5% plus 0.005 atoms a nm² in the last 30, unless they swing. A swing's mean can depend on the time steps. The metal and each calculated compound of the film's two elements can grow, with no barrier to nucleation or to mixing, though a bare metal atom reaches a compound only through its pure solid, and one atomic layer of the earlier film can react in each cycle, or in the whole of a reactant's run by itself. Many windows rest on that depth. Si or B that nothing takes up stays adsorbed, so its dose limits itself by assumption. Bare foreign adatoms that are under 1e-20 a site name no solid, unless the face also holds islands of them, or bare carbon chains.", "crowding": "A fragment's binding weakens as in DFT's layers of it, or of one with the same two or more atoms other than H, and steeply beyond the densest, which a small cell can make too sharp for a large ligand. Any other, and NH3, is raised by the layer's spreading pressure times its van der Waals footprint, and if it's volatile by at most its binding. Any attraction in DFT's layers is left out, unless single atoms gather into islands. A gas with a calculated vapour pressure counts as volatile above 1e-4 Pa, a sharp switch that can itself start or stop the growth. Only this cycle's own layers lend their curves, so another cycle on this face may crowd the same fragment differently. A molecule that may lie on top of the layer takes almost no room, so one that evaporates slowly can pile up past a layer. A metal complex's saddle is raised as its reactants are, and any other by the mean of its two sides. There are no hydrogen bonds between unlike species, so NH3 and H2O are hindered too much. In 5678 of our rev-vdW-DF2 calculations of a fragment or a saddle in a layer of another, made after this rule was chosen, the mean rise was 0.52 eV, and 0.80 eV by this rule, whose mean error was 0.50 eV (77% of the rises' mean size). 40% of those layers were of O, CO, Cl or F, and 75% on pure metals. A full layer can jam, since a step's products need their whole size in it, which can give a false lack of growth. Growth can be very sensitive to those sizes: making one residue 7% smaller cut one cycle's a hundredfold, and giving fragments that differ only in H their own sizes, in place of one, moved some onsets by over 200 K, in several functionals alike. The model also assumes that H crowds only H, that bare metal atoms crowd only each other, that a co-reactant's own O, N, halogen, Si, B, Al or Zn species crowd only each other (but for O beside a halide or oxide precursor), and that all the rest crowd each other. In DFT's layers those groups do crowd each other. The assumption stands in for a real layer's defects and for reactions on top of it, so the groups' amounts can add up to more than a real face holds. One further run has a single group. Where a layer was calculated in two cells, and its lone fragment binds more strongly in the wider one than in the narrower, that gain is left out, as is any smaller repulsion."}, "checks_against_measurements": ["This model missed our pass mark against published processes (70% of each outcome right, and temperatures within 50 K, better than guessing their median and 75% in order). So did an earlier version, whose cases guided its changes. It ran at its own doses, on flat faces, and is fitted to no case, but wasn't built blind to any. Growth counted, self-limited or not, at any temperature that the paper tried, unless one foreign solid stayed favoured. The figures are rev-vdW-DF2's. Its new cases are too few for a pass. Of 6 processes that grew the metal, it grew it in 3, but all of those are just old cases with one more dose. In 6 that grew an oxide or a nitride, it grew no metal, but nothing else either. For 7 precursors, its temperatures of decomposition were a mean 219 K from the published ones (42% of the absolute temperature; +162 K with its sign), or 120 K (23%; +40 K) if their carbon can become graphite, against 85 K for guessing their median. Many of the published ones are only upper bounds, and one is disputed. On the old cases, which are no test of the changes, it grew the metal in 19 of the 24 that did (RPBE in 4, and rev-vdW-DF2 in 2 if every adsorbate crowds every other), and wrongly in 3 of the 11 that didn't. It was off by 78 K (16%; +58 K) in 18 lowest reported temperatures of growth, against 47 K for guessing, and by 267 K (50%; +255 K) in 8 of decomposition, or 126 K (24%; +37 K) with graphite, against 86 K. Temperatures outside 50 to 650 °C count as those ends, and without graphite 9 of the 15 precursors didn't decompose below 650 °C. Most of the processes that grew the metal burn the ligands of Ru, Rh or Ir, and none confirms the model's growth from a chloride, or of a silicide or an aluminide.", "The model also missed our pass mark on published processes for Co, Cu, Ni, Pt, W and four nitrides, with no silicide or aluminide among them. They were listed beforehand, but the model was then changed after runs on closely related cycles, and a few weren't calculated. In rev-vdW-DF2 it grew the metal in 13 of 15 that did (7 if every adsorbate crowds every other, and 4 in RPBE), though two of those were only a Cu precursor's own decomposition. The count stayed at 13 until more of nitrogen's steps were added, which made it 14, but that came after these results had been seen, so the gain is no test. It grew the metal in just 2 of 12 more that had been set aside as poorer tests. It grew a conducting nitride in 2 of 10 that did, and only from 450 °C. Of 28 that gave an oxide, another nitride or nothing, it wrongly grew the conductor in 11 (4 with that crowding), and nothing in 14. With O₂ or O₃ as the only co-reactant, all 12 processes of Co, Cu, Ni and W really gave oxides, but it gave the metal in 7. It was off by a mean 122 K (23% of the absolute temperature; +89 K with its sign) in 11 lowest reported temperatures of growth, most of all on the nitrides, against 79 K for guessing their median. In 11 temperatures of decomposition, many only bounds and none on Cu or Ni, it was off by 264 K (51%; +264 K), or 135 K (26%; +84 K) with graphite, against 66 K. Those figures count as 650 °C the 2 that didn't grow below that, and the 7 that didn't decompose (1 with graphite).", "Against the tabulated enthalpies of 26 whole reactions of 12 precursors (halides, carbonyls and RuO₄), for each molecule of precursor, the mean absolute error was 1.57 eV (47% of the mean size) in rev-vdW-DF2, 1.59 (47%) in r²SCAN+rVV10, 1.94 (57%) in optB88-vdW and 1.76 (52%) in RPBE. Every one was too far uphill in every method, so the methods' spread doesn't show this error. VASP repeated three of them in all but RPBE, and was a further 0.05 to 0.36 eV uphill (2% to 13% of the error). In rev-vdW-DF2, 93 differences between them of over 0.3 eV (5.1 on average) were 15% off, and 95% had the right sign. So rev-vdW-DF2 missed our pass mark (0.5 eV and 15%). For 3 that burn two precursors' ligands, the mean absolute error was 5.53 eV (8.9% of the mean size) in rev-vdW-DF2, 4.46 (7.1%) in r²SCAN+rVV10, 5.67 (9.1%) in optB88-vdW and 4.88 (7.8%) in RPBE. So rev-vdW-DF2 missed our pass mark (the same).", "Against 15 barriers of small molecules on Ru, Rh, Ir and NiAl, derived from measurements (three are those of functionals that match molecular beams, one of them RPBE), the mean absolute error was 0.41 eV (46% of the mean size) in rev-vdW-DF2, 0.50 (55%) in r²SCAN+rVV10, 0.35 (39%) in optB88-vdW and 0.16 (18%) in RPBE. On average rev-vdW-DF2 put the 7 from the gas 0.56 eV (77%) too low, the 5 splittings on the surface 0.29 eV (31%) too low and the 3 recombinations 0.28 eV (22%) too high. In rev-vdW-DF2, 29 differences between them of over 0.2 eV (0.87 on average) were 58% off, and 86% had the right sign. So rev-vdW-DF2 missed our pass mark (0.2 eV and 25%, with differences under 50% off and 85% right in sign). RPBE met it. Trends between faces are barely tested. No measured case had a halogen, a precursor or a large ligand, or was on Mo or a silicide.", "Against 9 binding energies of H, O and small molecules on Ru, Rh and Ir, derived from measurements, the mean absolute error was 0.33 eV (29% of the mean size) in rev-vdW-DF2, 0.49 (43%) in r²SCAN+rVV10, 0.33 (29%) in optB88-vdW and 0.29 (25%) in RPBE. In rev-vdW-DF2, all of them were too strong. RPBE's error is mostly that of NH₃ and two alkanes, which it binds too weakly or not at all. In rev-vdW-DF2, 7 differences between them of over 0.2 eV (0.61 on average) were 25% off, and 100% had the right sign. So rev-vdW-DF2 missed our pass mark (0.2 eV and 25%, with differences under 50% off and 85% right in sign). Trends between faces are barely tested. No measured case had a halogen, a precursor or a large ligand, or was on Mo or a compound."], "this_network": {"fragments": 100, "steps": {"with a saddle": 139, "with no saddle on their lowest proposed path": 3, "with an estimated top": 4}, "layers": 18}, "how_steps_are_given": "Each functional's list is the reaction energy and the barrier (electronic, in eV), and log10 of the rate constant per second at 200, 300 and 400 °C. All are for the bare face, and count from reactants that lie apart, so crowding changes them. A rate is the constant times each reactant's coverage, and a landing's is for one site at its dose's pressure. The bonds and the prefactor are rev-vdW-DF2's, and the prefactor goes with the electronic barrier at 300 °C. The lists of fastest steps rank only scissions, chosen transfers and desorption, and not additions or most other reverse steps, which may be faster.", "cycle": {"simulation": "rev-vdW-DF2's at 400 °C", "outcome": "no growth of TiSi2, with solid SiC favoured", "route": "A closed route for one unit of film, which doesn't run at any useful rate. It's pieced together from the commonest steps in any of that simulation's cycles, with a preference for taking up a co-reactant and for ordinary by-products. On balance this route takes up no H2.", "net": {"reaction": "Ti(N(CH3)2)3Cp(g) + 2 SiH4(g) → TiSi2(s) + 3 CH3NCH2(g) + 5/2 C2H4(g) + 3 H2(g)", "electronic energy, and free energy at 200, 300 and 400 °C with each gas at 1 bar, in eV": {"rev-vdW-DF2": [3.76, -0.38, -1.18, -1.98], "r²SCAN+rVV10": [4.31, 0.16, -0.64, -1.44], "optB88-vdW": [4.2, 0.05, -0.75, -1.55], "RPBE": [2.63, -1.52, -2.32, -3.12]}, "agreement": "The functionals agree on the sign at 300 °C, where they differ by up to 1.68 eV, or 137% of its mean size.", "by_other_methods": {"about": "Enthalpy at 298 K, partly from measurement. The gases and the solid's free atoms are in each method, in Gaussians, with rev-vdW-DF2's vibrations. The atoms condense by their elements' measured enthalpies of sublimation (CRC Handbook, 2000), and a compound forms from its elements in rev-vdW-DF2. It has no spin–orbit coupling, whose lowering of a heavy atom would put deposition further downhill. No rate or simulation uses it. Against the tabulated enthalpies of 12 reductions of gaseous halides and oxides by H₂, the mean absolute error was 0.46 eV (20% of the mean size) in ωB97M-V, 0.55 (23%) in ωB97M(2) and 0.35 (15%) in CCSD(T). So ωB97M-V missed our pass mark (0.5 eV and 15%). On the 26 reactions by which the slabs' methods were checked, the mean absolute error was 0.72 eV (21% of the mean size) in ωB97M-V, 0.85 (25%) in ωB97M(2) and 0.32 (9.4%) in CCSD(T). On the 3 that burn ligands, the mean absolute error was 1.68 eV (2.7% of the mean size) in ωB97M-V, 1.68 (2.7%) in ωB97M(2) and 0.32 (2.1%) in CCSD(T) (on the 1 that gave a value). No scored case had Rh or Ir.", "enthalpy_at_25_°C_eV": {"CCSD(T)": 3.22, "ωB97M-V": 2.76, "ωB97M(2)": 3.32}}}, "doses": [{"dose": "Ti(N(CH3)2)3Cp", "sum": "Ti(N(CH3)2)3Cp(g) → Ti(Cp)* + 3 CH3NCH2(g) + 3/2 H2(g)", "steps": [{"step": "Ti(N(CH3)2)3Cp(g) → Ti(N(CH3)2)3(Cp)*", "rev-vdW-DF2": [-1.23, 0.0, 3.7, 3.7, 3.6], "r²SCAN+rVV10": [-1.4, 0.0, 3.7, 3.7, 3.6], "optB88-vdW": [-1.35, 0.0, 3.7, 3.7, 3.6], "RPBE": [0.46, 0.46, -10.0, -8.8, -8.0]}, {"step": "Ti(N(CH3)2)3(Cp)* → Ti(CH3NCH2)(N(CH3)2)2(Cp)* + H*", "rev-vdW-DF2": [-0.31, 0.89, 6.8, 8.2, 9.2], "r²SCAN+rVV10": [-0.43, 0.94, 6.3, 7.8, 8.8], "optB88-vdW": [-0.25, 0.89, 6.7, 8.1, 9.2], "RPBE": [0.13, 0.41, 11.9, 12.1, 12.1], "bonds_at_the_saddle": "C–H 1.53 Å", "log10_prefactor": 16.0}, {"step": "Ti(CH3NCH2)(N(CH3)2)2(Cp)* → Ti(N(CH3)2)2(Cp)* + CH3NCH2*", "rev-vdW-DF2": [-0.91, 0.98, 1.7, 3.6, 4.9], "r²SCAN+rVV10": [-1.0, 0.79, 3.7, 5.2, 6.3], "optB88-vdW": [-0.74, 1.02, 1.2, 3.2, 4.5], "RPBE": [-0.28, 1.25, -1.1, 1.2, 2.9], "bonds_at_the_saddle": "Ti–N 3.39 Å", "log10_prefactor": 12.2}, {"step": "Ti(N(CH3)2)2(Cp)* → Ti(N(CH3)2)(Cp)* + N(CH3)2*", "rev-vdW-DF2": [-0.89, 0.16, 11.0, 11.2, 11.5], "r²SCAN+rVV10": [-0.89, 0.21, 10.5, 10.8, 11.1], "optB88-vdW": [-0.83, 0.13, 11.3, 11.5, 11.7], "RPBE": [-0.87, 0.04, 12.3, 12.3, 12.4], "bonds_at_the_saddle": "Ti–N 2.63 Å", "log10_prefactor": 12.7}, {"step": "Ti(N(CH3)2)(Cp)* → Ti(Cp)* + N(CH3)2*", "note": "Its lowest proposed path had no saddle. Any further barrier is the height of a pose on that path over the lowest one.", "rev-vdW-DF2": [-0.87, 0.2, 11.8, 12.2, 12.6], "r²SCAN+rVV10": [-0.88, 0.1, 12.9, 13.1, 13.1], "optB88-vdW": [-0.81, 0.17, 12.2, 12.5, 12.8], "RPBE": [-0.98, 0.0, 13.0, 13.1, 13.1], "log10_prefactor": 14.0}, {"step": "N(CH3)2* → CH3NCH2* + H*", "times": "2", "rev-vdW-DF2": [0.35, 1.37, -0.1, 2.2, 3.8], "r²SCAN+rVV10": [0.28, 1.45, -0.9, 1.5, 3.2], "optB88-vdW": [0.37, 1.43, -0.6, 1.8, 3.4], "RPBE": [0.43, 1.5, -1.4, 1.1, 2.9], "bonds_at_the_saddle": "C–H 1.55 Å", "log10_prefactor": 14.3}, {"step": "CH3NCH2* → CH3NCH2(g)", "times": "3", "rev-vdW-DF2": [1.69, 1.69, 0.9, 3.8, 5.9], "r²SCAN+rVV10": [1.88, 1.88, -1.1, 2.2, 4.5], "optB88-vdW": [1.67, 1.67, 1.1, 4.0, 6.1], "RPBE": [0.7, 0.7, 11.4, 12.5, 13.1], "log10_prefactor": 18.7}, {"step": "2 H* → H2*", "times": "3/2", "note": "Its top is the highest of several saddles.", "rev-vdW-DF2": [0.77, 0.95, 3.6, 5.5, 6.8], "r²SCAN+rVV10": [0.99, 1.16, 1.5, 3.7, 5.3], "optB88-vdW": [0.72, 0.92, 4.0, 5.9, 7.1], "RPBE": [0.57, 0.84, 4.9, 6.5, 7.7], "bonds_at_the_saddle": "H–H 0.77 Å", "log10_prefactor": 13.9}, {"step": "H2* → H2(g)", "times": "3/2", "rev-vdW-DF2": [0.05, 0.05, 11.1, 11.0, 11.0], "r²SCAN+rVV10": [0.04, 0.04, 11.2, 11.1, 11.0], "optB88-vdW": [0.06, 0.06, 11.0, 10.9, 10.9], "RPBE": [-0.01, 0.0, 11.7, 11.5, 11.4], "log10_prefactor": 11.5}]}, {"dose": "SiH4", "sum": "2 SiH4(g) → 4 H2(g) + 2 Si*", "steps": [{"step": "SiH4(g) → SiH4*", "times": "2", "rev-vdW-DF2": [-0.22, 0.0, 5.0, 4.8, 4.7], "r²SCAN+rVV10": [-0.21, 0.0, 4.9, 4.8, 4.7], "optB88-vdW": [-0.21, 0.0, 4.9, 4.7, 4.6], "RPBE": [0.32, 0.32, -0.7, 0.1, 0.7]}, {"step": "SiH4* → SiH3* + H*", "times": "2", "rev-vdW-DF2": [-1.15, 0.08, 12.1, 12.1, 12.1], "r²SCAN+rVV10": [-1.35, 0.06, 12.3, 12.3, 12.3], "optB88-vdW": [-1.08, 0.15, 11.4, 11.5, 11.6], "RPBE": [-1.04, 0.13, 11.5, 11.7, 11.8], "bonds_at_the_saddle": "Si–H 1.80 Å", "log10_prefactor": 12.8}, {"step": "SiH3* → SiH2* + H*", "times": "2", "rev-vdW-DF2": [-0.03, 0.55, 7.9, 8.8, 9.4], "r²SCAN+rVV10": [-0.17, 0.63, 7.0, 8.1, 8.9], "optB88-vdW": [0.05, 0.58, 7.6, 8.6, 9.2], "RPBE": [0.04, 0.59, 7.4, 8.4, 9.1], "bonds_at_the_saddle": "Si–H 2.31 Å", "log10_prefactor": 13.6}, {"step": "SiH2* → SiH* + H*", "times": "2", "rev-vdW-DF2": [-0.49, 0.2, 11.7, 12.0, 12.3], "r²SCAN+rVV10": [-0.51, 0.33, 10.4, 10.9, 11.3], "optB88-vdW": [-0.42, 0.29, 10.8, 11.3, 11.6], "RPBE": [-0.53, 0.17, 12.0, 12.3, 12.5], "bonds_at_the_saddle": "Si–H 2.15 Å", "log10_prefactor": 13.8}, {"step": "SiH* → Si* + H*", "times": "2", "rev-vdW-DF2": [0.02, 0.42, 8.8, 9.5, 10.0], "r²SCAN+rVV10": [-0.03, 0.46, 8.4, 9.2, 9.7], "optB88-vdW": [-0.03, 0.39, 9.2, 9.8, 10.2], "RPBE": [0.08, 0.49, 8.1, 8.9, 9.5], "bonds_at_the_saddle": "Si–H 2.14 Å", "log10_prefactor": 13.2}, {"step": "2 H* → H2*", "times": "4", "values": "as above"}, {"step": "H2* → H2(g)", "times": "4", "values": "as above"}]}, {"dose": "H2", "sum": "Ti(Cp)* + 5/2 H2(g) + 2 Si* → TiSi2(s) + 5/2 C2H4(g)", "steps": [{"step": "Ti(Cp)* → Ti(cyclo[CCHCHCHCH])* + H*", "rev-vdW-DF2": [0.31, 2.03, -7.3, -3.8, -1.4], "r²SCAN+rVV10": [0.26, 2.1, -8.0, -4.4, -1.9], "optB88-vdW": [0.38, 2.15, -8.5, -4.8, -2.2], "RPBE": [0.7, 2.28, -10.0, -6.1, -3.3], "bonds_at_the_saddle": "C–H 1.65 Å", "log10_prefactor": 14.0}, {"step": "Ti(cyclo[CCHCHCHCH])* → Ti* + cyclo[CCHCHCHCH]*", "rev-vdW-DF2": [1.42, 2.31, -10.9, -6.7, -3.7], "r²SCAN+rVV10": [1.44, 2.4, -11.9, -7.4, -4.3], "optB88-vdW": [1.49, 2.24, -10.2, -6.1, -3.2], "RPBE": [1.65, 2.0, -7.6, -4.0, -1.4], "bonds_at_the_saddle": "Ti–C 3.13 Å", "log10_prefactor": 13.6}, {"step": "cyclo[CCHCHCHCH]* → cyclo[CCCHCHCH]* + H*", "rev-vdW-DF2": [-0.4, 0.26, 11.3, 11.6, 11.8], "r²SCAN+rVV10": [-0.45, 0.28, 11.0, 11.4, 11.7], "optB88-vdW": [-0.4, 0.26, 11.3, 11.6, 11.9], "RPBE": [-0.39, 0.07, 13.0, 13.1, 13.1], "bonds_at_the_saddle": "C–H 1.54 Å", "log10_prefactor": 13.9}, {"step": "cyclo[CCCHCHCH]* → CCHCHCHC*", "rev-vdW-DF2": [0.38, 1.5, -1.7, 1.1, 3.0], "r²SCAN+rVV10": [0.32, 1.6, -2.7, 0.2, 2.3], "optB88-vdW": [0.31, 1.4, -0.6, 2.0, 3.8], "RPBE": [0.23, 1.25, 1.0, 3.3, 4.9], "bonds_at_the_saddle": "C–C 1.97 Å", "log10_prefactor": 14.3}, {"step": "CCHCHCHC* → CHCHCHC* + C*", "rev-vdW-DF2": [-0.29, 1.02, 2.1, 4.0, 5.4], "r²SCAN+rVV10": [-0.24, 1.11, 1.2, 3.2, 4.7], "optB88-vdW": [-0.28, 0.94, 3.0, 4.7, 6.0], "RPBE": [0.06, 1.01, 2.2, 4.1, 5.4], "bonds_at_the_saddle": "C–C 2.16 Å", "log10_prefactor": 13.0}, {"step": "CHCHCHC* → CCHCHC* + H*", "rev-vdW-DF2": [0.05, 0.71, 7.0, 8.0, 8.8], "r²SCAN+rVV10": [-0.16, 0.75, 6.5, 7.7, 8.5], "optB88-vdW": [0.01, 0.76, 6.4, 7.5, 8.4], "RPBE": [-0.06, 0.76, 6.4, 7.6, 8.4], "bonds_at_the_saddle": "C–H 1.63 Å", "log10_prefactor": 14.3}, {"step": "CCHCHC* → CHCHC* + C*", "rev-vdW-DF2": [-0.46, 1.37, -1.1, 1.4, 3.2], "r²SCAN+rVV10": [-0.46, 1.48, -2.2, 0.5, 2.4], "optB88-vdW": [-0.51, 1.33, -0.6, 1.8, 3.5], "RPBE": [-0.29, 1.39, -1.3, 1.2, 3.0], "bonds_at_the_saddle": "C–C 2.14 Å", "log10_prefactor": 13.5}, {"step": "CHCHC* → CHCC* + H*", "rev-vdW-DF2": [0.44, 1.53, -1.4, 1.2, 3.0], "r²SCAN+rVV10": [0.39, 1.6, -2.2, 0.5, 2.4], "optB88-vdW": [0.44, 1.59, -2.0, 0.7, 2.6], "RPBE": [0.52, 1.63, -2.5, 0.3, 2.2], "bonds_at_the_saddle": "C–H 1.34 Å", "log10_prefactor": 14.6}, {"step": "CHCC* → C2* + CH*", "rev-vdW-DF2": [0.15, 1.49, -2.3, 0.4, 2.2], "r²SCAN+rVV10": [0.05, 1.68, -4.3, -1.3, 0.8], "optB88-vdW": [0.21, 1.51, -2.5, 0.2, 2.1], "RPBE": [0.09, 1.6, -3.4, -0.6, 1.4], "bonds_at_the_saddle": "C–C 2.12 Å", "log10_prefactor": 13.5}, {"step": "H2(g) → H2*", "times": "5/2", "rev-vdW-DF2": [-0.05, 0.0, 5.8, 5.7, 5.7], "r²SCAN+rVV10": [-0.04, 0.0, 5.8, 5.7, 5.7], "optB88-vdW": [-0.06, 0.0, 5.8, 5.7, 5.7], "RPBE": [0.01, 0.01, 5.8, 5.7, 5.7]}, {"step": "C2* → 2 C*", "rev-vdW-DF2": [-0.84, 0.88, 4.4, 6.0, 7.1], "r²SCAN+rVV10": [-0.97, 0.98, 3.3, 5.1, 6.4], "optB88-vdW": [-0.97, 0.83, 4.9, 6.4, 7.5], "RPBE": [-0.67, 1.02, 2.9, 4.7, 6.0], "bonds_at_the_saddle": "C–C 1.94 Å", "log10_prefactor": 13.7}, {"step": "H2* → 2 H*", "times": "5/2", "note": "Its top is the highest of several saddles.", "rev-vdW-DF2": [-0.77, 0.18, 8.2, 8.5, 8.7], "r²SCAN+rVV10": [-0.99, 0.16, 8.4, 8.7, 8.9], "optB88-vdW": [-0.72, 0.2, 8.0, 8.4, 8.6], "RPBE": [-0.57, 0.27, 7.2, 7.7, 8.1], "bonds_at_the_saddle": "H–H 0.77 Å", "log10_prefactor": 10.1}, {"step": "C* + H* → CH*", "times": "3/2", "rev-vdW-DF2": [-0.19, 1.31, -0.4, 2.0, 3.7], "r²SCAN+rVV10": [-0.19, 1.48, -2.2, 0.5, 2.4], "optB88-vdW": [-0.15, 1.36, -0.9, 1.6, 3.3], "RPBE": [-0.3, 1.27, 0.0, 2.3, 3.9], "bonds_at_the_saddle": "C–H 1.61 Å", "log10_prefactor": 13.5}, {"step": "CH* + C* → CHC*", "times": "5/2", "rev-vdW-DF2": [0.67, 1.46, -2.6, 0.1, 2.0], "r²SCAN+rVV10": [0.9, 1.62, -4.4, -1.4, 0.7], "optB88-vdW": [0.71, 1.52, -3.3, -0.5, 1.5], "RPBE": [0.62, 1.4, -2.0, 0.6, 2.4], "bonds_at_the_saddle": "C–C 1.98 Å", "log10_prefactor": 12.9}, {"step": "CHC* + H* → CH2C*", "times": "5/2", "rev-vdW-DF2": [-0.01, 0.72, 5.3, 6.7, 7.6], "r²SCAN+rVV10": [-0.05, 0.82, 4.3, 5.8, 6.8], "optB88-vdW": [-0.04, 0.77, 4.9, 6.3, 7.3], "RPBE": [-0.21, 0.74, 5.2, 6.5, 7.5], "bonds_at_the_saddle": "C–H 1.60 Å", "log10_prefactor": 13.0}, {"step": "CH2C* + H* → CH2CH*", "times": "5/2", "rev-vdW-DF2": [-0.24, 0.44, 8.4, 9.2, 9.7], "r²SCAN+rVV10": [-0.17, 0.57, 7.0, 8.1, 8.8], "optB88-vdW": [-0.27, 0.52, 7.6, 8.5, 9.2], "RPBE": [-0.27, 0.58, 6.9, 8.0, 8.7], "bonds_at_the_saddle": "C–H 1.60 Å", "log10_prefactor": 13.1}, {"step": "CH2CH* + H* → C2H4*", "times": "5/2", "rev-vdW-DF2": [0.06, 0.88, 4.0, 5.6, 6.6], "r²SCAN+rVV10": [0.03, 0.93, 3.5, 5.1, 6.2], "optB88-vdW": [0.07, 0.98, 3.0, 4.7, 5.9], "RPBE": [-0.07, 0.98, 3.0, 4.7, 5.9], "bonds_at_the_saddle": "C–H 1.60 Å", "log10_prefactor": 13.3}, {"step": "C2H4* → C2H4(g)", "times": "5/2", "rev-vdW-DF2": [1.18, 1.18, 4.8, 6.9, 8.3], "r²SCAN+rVV10": [1.41, 1.41, 2.4, 4.9, 6.6], "optB88-vdW": [1.13, 1.13, 5.4, 7.4, 8.7], "RPBE": [0.52, 0.52, 11.9, 12.7, 13.1], "log10_prefactor": 17.3}, {"step": "Ti* → Ti(s)", "reaction_energy_eV": {"rev-vdW-DF2": 0.47, "r²SCAN+rVV10": 0.6, "optB88-vdW": 0.43, "RPBE": 0.49}}, {"step": "1/2 Ti(s) + Si* → 1/2 TiSi2(s)", "times": "2", "reaction_energy_eV": {"rev-vdW-DF2": -0.81, "r²SCAN+rVV10": -0.82, "optB88-vdW": -0.71, "RPBE": -0.78}}]}]}, "competing_reactions": {"fastest_steps_of_each_reactant_and_ligand": {"Ti(N(CH3)2)3(Cp)*": [{"step": "Ti(N(CH3)2)3(Cp)* → Ti(N(CH3)2)3Cp(g)", "rev-vdW-DF2": [1.23, 1.23, 8.7, 10.7, 12.1], "r²SCAN+rVV10": [1.4, 1.4, 6.9, 9.2, 10.9], "optB88-vdW": [1.35, 1.35, 7.4, 9.7, 11.2], "RPBE": [-0.46, 0.0, 13.0, 13.1, 13.1], "log10_prefactor": 21.5}, {"step": "Ti(N(CH3)2)3(Cp)* → Ti(CH3NCH2)(N(CH3)2)2(Cp)* + H*", "values": "as above"}, {"step": "Ti(N(CH3)2)3(Cp)* → Ti(cyclo[CCHCHCHCH])(N(CH3)2)3* + H*", "rev-vdW-DF2": [-0.51, 0.82, 5.5, 6.8, 7.7], "r²SCAN+rVV10": [-0.7, 0.76, 6.1, 7.3, 8.1], "optB88-vdW": [-0.4, 0.95, 4.2, 5.7, 6.7], "RPBE": [0.22, 1.49, -1.6, 0.9, 2.7], "bonds_at_the_saddle": "C–H 1.43 Å", "log10_prefactor": 14.0}], "SiH4*": [{"step": "SiH4* → SiH4(g)", "rev-vdW-DF2": [0.22, 0.22, 13.0, 13.1, 13.1], "r²SCAN+rVV10": [0.21, 0.21, 13.0, 13.1, 13.1], "optB88-vdW": [0.21, 0.21, 13.0, 13.1, 13.1], "RPBE": [-0.32, 0.0, 13.0, 13.1, 13.1], "log10_prefactor": 15.0}, {"step": "SiH4* → SiH3* + H*", "values": "as above"}], "H2*": [{"step": "H2* → H2(g)", "values": "as above"}, {"step": "H2* → 2 H*", "values": "as above"}], "N(CH3)2*": [{"step": "N(CH3)2* → CH3NCH2* + H*", "values": "as above"}], "(Cp)*": [{"step": "(Cp)* → cyclo[CCHCHCHCH]* + H*", "rev-vdW-DF2": [-0.24, 0.86, 5.6, 7.0, 7.9], "r²SCAN+rVV10": [-0.32, 0.94, 4.7, 6.2, 7.3], "optB88-vdW": [-0.09, 0.89, 5.3, 6.7, 7.7], "RPBE": [0.19, 0.8, 6.3, 7.5, 8.4], "bonds_at_the_saddle": "C–H 1.65 Å", "log10_prefactor": 14.5}, {"step": "(Cp)* → CHCHCHCHCH*", "rev-vdW-DF2": [-0.21, 0.87, 4.2, 5.6, 6.6], "r²SCAN+rVV10": [-0.2, 0.88, 4.1, 5.5, 6.5], "optB88-vdW": [-0.12, 0.97, 3.1, 4.7, 5.9], "RPBE": [0.16, 1.16, 1.1, 3.1, 4.4], "bonds_at_the_saddle": "C–C 2.21 Å", "log10_prefactor": 13.3}]}, "the_precursor_alone": {"about": "One dose and purge of the precursor on the clean face at 400 °C, in rev-vdW-DF2's simulation.", "gases_given_off_less_taken_up_per_nm2": {"H2(g)": 3.0, "Ti(N(CH3)2)3Cp(g)": -0.33}, "left_on_each_nm2": {"Si*": 3.8, "C*": 2.1, "N*": 0.99, "Ti(Cp)*": 0.23, "Ti(cyclo[CCHCHCHCH])*": 0.084}, "one_of_its_routes": "Ti(N(CH3)2)3Cp(g) → Ti(Cp)* + 9 H2(g) + 6 C* + 3 N*", "steps": [{"step": "Ti(N(CH3)2)3Cp(g) → Ti(N(CH3)2)3(Cp)*", "values": "as above"}, {"step": "Ti(N(CH3)2)3(Cp)* → Ti(CH3NCH2)(N(CH3)2)2(Cp)* + H*", "values": "as above"}, {"step": "Ti(CH3NCH2)(N(CH3)2)2(Cp)* → Ti(N(CH3)2)2(Cp)* + CH3NCH2*", "values": "as above"}, {"step": "Ti(N(CH3)2)2(Cp)* → Ti(N(CH3)2)(Cp)* + N(CH3)2*", "values": "as above"}, {"step": "Ti(N(CH3)2)(Cp)* → Ti(Cp)* + N(CH3)2*", "values": "as above"}, {"step": "N(CH3)2* → CH3NCH2* + H*", "times": "2", "values": "as above"}, {"step": "CH3NCH2* → CH3NCH* + H*", "times": "3", "rev-vdW-DF2": [-0.12, 0.59, 8.3, 9.2, 9.8], "r²SCAN+rVV10": [-0.13, 0.67, 7.5, 8.5, 9.2], "optB88-vdW": [-0.13, 0.66, 7.6, 8.5, 9.2], "RPBE": [-0.18, 0.76, 6.5, 7.6, 8.5], "bonds_at_the_saddle": "C–H 1.59 Å", "log10_prefactor": 14.3}, {"step": "CH3NCH* → CH3NC* + H*", "times": "3", "rev-vdW-DF2": [0.24, 0.67, 6.9, 7.9, 8.6], "r²SCAN+rVV10": [0.28, 0.76, 5.9, 7.1, 7.9], "optB88-vdW": [0.31, 0.77, 5.9, 7.1, 7.9], "RPBE": [0.53, 0.96, 3.8, 5.3, 6.4], "bonds_at_the_saddle": "C–H 1.59 Å", "log10_prefactor": 13.8}, {"step": "CH3NC* → CH3N* + C*", "times": "3", "rev-vdW-DF2": [-1.12, 0.8, 5.3, 6.7, 7.7], "r²SCAN+rVV10": [-1.26, 0.82, 5.0, 6.5, 7.6], "optB88-vdW": [-1.23, 0.74, 5.9, 7.2, 8.1], "RPBE": [-1.06, 0.84, 4.9, 6.4, 7.4], "bonds_at_the_saddle": "C–N 1.91 Å", "log10_prefactor": 13.7}, {"step": "CH3N* → CH2N* + H*", "times": "3", "rev-vdW-DF2": [0.24, 0.92, 4.4, 5.8, 6.9], "r²SCAN+rVV10": [0.19, 0.95, 4.0, 5.5, 6.6], "optB88-vdW": [0.31, 0.99, 3.7, 5.2, 6.3], "RPBE": [0.41, 1.07, 2.8, 4.5, 5.7], "bonds_at_the_saddle": "C–H 1.67 Å", "log10_prefactor": 13.9}, {"step": "CH2N* → HCN* + H*", "times": "3", "rev-vdW-DF2": [0.21, 0.83, 5.4, 6.7, 7.7], "r²SCAN+rVV10": [0.2, 0.9, 4.7, 6.2, 7.2], "optB88-vdW": [0.21, 0.86, 5.1, 6.5, 7.4], "RPBE": [0.28, 0.91, 4.6, 6.1, 7.1], "bonds_at_the_saddle": "C–H 1.67 Å", "log10_prefactor": 14.1}, {"step": "HCN* → CH* + N*", "times": "3", "rev-vdW-DF2": [-1.09, 0.76, 5.4, 6.7, 7.7], "r²SCAN+rVV10": [-1.34, 0.71, 5.9, 7.2, 8.1], "optB88-vdW": [-1.13, 0.79, 5.0, 6.4, 7.4], "RPBE": [-1.08, 0.72, 5.8, 7.1, 8.0], "bonds_at_the_saddle": "C–N 1.85 Å", "log10_prefactor": 13.4}, {"step": "CH* → C* + H*", "times": "3", "rev-vdW-DF2": [0.19, 1.5, -1.5, 1.1, 2.9], "r²SCAN+rVV10": [0.19, 1.67, -3.3, -0.5, 1.6], "optB88-vdW": [0.15, 1.51, -1.6, 1.0, 2.8], "RPBE": [0.3, 1.57, -2.3, 0.4, 2.3], "bonds_at_the_saddle": "C–H 1.61 Å", "log10_prefactor": 14.2}, {"step": "2 H* → H2*", "times": "9", "values": "as above"}, {"step": "H2* → H2(g)", "times": "9", "values": "as above"}]}, "by_thermodynamics": {"about": "Each reactant's most favourable overall reaction by itself or with the film, whatever its rate, among the calculated solids and this network's gases, by rev-vdW-DF2's free energy at 300 °C.", "Ti(N(CH3)2)3Cp": {"reaction": "13/3 TiSi2(s) + Ti(N(CH3)2)3Cp(g) → 26/3 SiC(s) + 7/3 TiC(s) + 3 TiN(s) + 23/2 H2(g)", "electronic energy, and free energy at 200, 300 and 400 °C with each gas at 1 bar, in eV": {"rev-vdW-DF2": [-9.27, -16.82, -17.86, -18.92], "r²SCAN+rVV10": [-10.16, -17.71, -18.75, -19.81], "optB88-vdW": [-10.76, -18.32, -19.36, -20.41], "RPBE": [-4.44, -11.99, -13.03, -14.09]}, "agreement": "The functionals agree on the sign at 300 °C, where they differ by up to 6.33 eV, or 37% of its mean size."}, "SiH4": {"reaction": "SiH4(g) → Si(s) + 2 H2(g)", "electronic energy, and free energy at 200, 300 and 400 °C with each gas at 1 bar, in eV": {"rev-vdW-DF2": [-0.24, -0.74, -0.84, -0.94], "r²SCAN+rVV10": [-0.18, -0.69, -0.78, -0.88], "optB88-vdW": [-0.2, -0.7, -0.8, -0.9], "RPBE": [0.0, -0.51, -0.6, -0.7]}, "agreement": "The functionals agree on the sign at 300 °C, where they differ by up to 0.24 eV, or 32% of its mean size."}, "H2": "none"}, "decomposition_in_the_gas": {"method": "Single points in Gaussian bases in our DFT code, on PBE0-D3(BJ) structures, for the single steps that a search with the learned potential OrbMol-v2 found likeliest. Saddles have transition-state theory's rates, and bonds that break without one a ceiling, from rejoining at every collision. The rates are for 10 Pa of the vapour in 100 Pa of N2, and are forward ones alone, so less is lost where the products rejoin. Surfaces, chains and routes of several steps aren't counted, and can be far faster. Against 5 measured rates of silanes' and aluminium alkyls' eliminations at high pressure, the rates were off by a mean factor of 18.1 in ωB97M-V, 19.8 in PBE0-D3(BJ) and 86.0 in r²SCAN-D4. As free-energy barriers, in ωB97M-V, 8 differences between them of over 0.2 eV (0.68 on average) were 29% off, and 100% had the right sign. So ωB97M-V missed our pass mark (tenfold, with differences under 50% off and 85% right in sign). No transition metal's rate was checked, nor the slowing at low pressure. These rates aren't in the simulation.", "Ti(N(CH3)2)3Cp": {"fastest_at_400_°C": "Ti(N(CH3)2)3Cp → Ti(CH3NCH2)(N(CH3)2)Cp + HN(CH3)2", "log10 of the calculated channels' forward rate per second at 200, 300 and 400 °C": {"ωB97M-V": [-1.6, 0.9, 2.6], "PBE0-D3(BJ)": [-0.1, 2.1, 3.7], "r²SCAN-D4": [-0.2, 2.0, 3.6], "ωB97M(2)": [-1.1, 1.2, 2.9], "CCSD(T)": [-1.4, 1.0, 2.8]}}, "SiH4": {"fastest_at_400_°C": "SiH4 → SiH2 + H2", "doubts": ["This molecule is one of the check's. At 837 °C and high pressure, ωB97M-V's rate for single molecules is 7.4 times too slow."], "log10 of the calculated channels' forward rate per second at 200, 300 and 400 °C": {"ωB97M-V": [-13.9, -9.4, -6.3], "PBE0-D3(BJ)": [-14.8, -10.2, -6.9], "r²SCAN-D4": [-15.2, -10.5, -7.2], "ωB97M(2)": [-14.9, -10.2, -7.0], "CCSD(T)": [-14.4, -9.8, -6.7]}}, "H2": {"fastest_at_400_°C": "H2 → 2 H", "log10 of a ceiling on the calculated channels' forward rate per second at 200, 300 and 400 °C": {"ωB97M-V": [-39.8, -31.6, -25.8], "PBE0-D3(BJ)": [-38.0, -30.1, -24.5], "r²SCAN-D4": [-39.4, -31.3, -25.6], "ωB97M(2)": [-39.8, -31.6, -25.8], "CCSD(T)": [-40.2, -31.9, -26.1]}}}}, "simulated_growth": {"about": "Simulated every 25 °C. Growth is the metal's atoms a nm² in the last cycle, and counts from 0.15. It's unlimited, as in chemical vapour deposition, if it's over 30 or if a dose of the precursor by itself still deposits over a quarter as much after 200 to 1,900 s of it, on the shared steps, which lack any traps or routes that this cycle's add. That deposit may then still be changing, by tenfold or more. What one reactant deposits otherwise is named at about that share, and etching is a net loss of the metal. Such rates assume an endless supply of gas. Self-limited growth needn't be saturated, since the cycle may clear the residues that stop a reactant by itself. A window is where growth is self-limited, the metal's share of the deposit is within 9 at.% of the film's, the precursor doesn't go on depositing with its residues, and no foreign solid is named. One is named only if it's favoured at the end of every dose (in unlimited growth, of the precursor's), among the elements and the incomplete set of compounds, nearly all binary, that were calculated. The face also has to hold over one atom a nm² of each of its foreign elements, even if only in whole ligands, so a solid may be favoured within a window too. Of several, the one that gains most for each of its atoms is named, though another may be more stable. All four functionals put every checked deposition from a halide, a carbonyl or RuO4 too far uphill, by about half of its enthalpy's mean size, so a lack of growth, or etching, may be false even where they agree.", "doubt": "The precursor's carbon has no sink in the model's main runs, so any that stays shuts the face, and limits the growth by assumption. A lack of deposition by the precursor alone, or a window's upper end, is therefore no sign that it's stable. In the other limit, if its carbon can also become graphite with no barrier, which may be too easy, the precursor alone first goes on depositing at 575 °C in rev-vdW-DF2. Only bare C atoms and chains become graphite, so any other fragments can jam the face, and delay that by over 100 K.", "rev-vdW-DF2": {"outcomes": {"50 to 250 °C": "no growth of TiSi2, with solid Si3N4 favoured", "275 to 650 °C": "no growth of TiSi2, with solid SiC favoured"}, "°C": [100, 150, 200, 250, 300, 350, 400], "Ti in a cycle": [0, 0, 0, 0, 0, 0, 0], "Si in a cycle": [0, 0, 0, 0, 0, 0, 0], "Ti from the precursor alone, with no sink for its carbon": [0, 0, 0, 0, 0, 0, 0], "Ti from the precursor alone, if its residues can form solids, and its carbon graphite, with no barrier": [0, 0, 0, 0, 0, 0, 0], "C left in broken ligands by its first dose": [4.9, 4.3, 3.0, 2.3, 2.1, 2.1, 2.5], "at_400_°C_where_the_cycles_give_no_growth": {"left_on_each_nm2": {"Si*": 15, "C*": 2.1, "N*": 1.0, "Ti(Cp)*": 0.17}, "most_limiting_step": "None was confirmed. Making Ti(cyclo[CCHCHCHCH])* → Ti* + cyclo[CCHCHCHCH]* ten times faster both ways raises the growth a few cycles later from 0.0013 to 0.0089, the most of 28 tried that pile up no residue, but that gain fades. Over the last 20 of 200 more cycles the mean growth is 0.0014 with that haste, and 0.0013 without. No other step was followed so long."}}, "r²SCAN+rVV10": {"outcomes": {"50 to 475 °C": "no growth of TiSi2, with solid Si3N4 favoured", "500 to 650 °C": "no growth of TiSi2, with solid SiC favoured"}, "°C": [100, 150, 200, 250, 300, 350, 400], "Ti in a cycle": [0, 0, 0, 0, 0, 0, 0], "Si in a cycle": [0, 0, 0, 0, 0, 0, 0], "Ti from the precursor alone, with no sink for its carbon": [0, 0, 0, 0, 0, 0, 0], "Ti from the precursor alone, if its residues can form solids, and its carbon graphite, with no barrier": [0, 0, 0, 0, 0, 0, 0], "C left in broken ligands by its first dose": [10, 6.5, 4.8, 3.7, 3.0, 2.5, 2.4], "at_400_°C_where_the_cycles_give_no_growth": {"left_on_each_nm2": {"Si*": 15, "N*": 1.5, "C*": 1.1, "Ti(Cp)*": 0.44}, "most_limiting_step": "The face is still slowly filling with C and N, of which the doses remove less than they bring."}}, "optB88-vdW": {"outcomes": {"50 to 100 °C": "no growth of TiSi2, with solid Si3N4 favoured", "125 to 225 °C": "no growth of TiSi2, with solid SiC favoured", "250 to 275 °C": "no growth of TiSi2, with solid Si3N4 favoured", "300 to 650 °C": "no growth of TiSi2, with solid SiC favoured"}, "°C": [100, 150, 200, 250, 300, 350, 400], "Ti in a cycle": [0, 0, 0, 0, 0, 0, 0], "Si in a cycle": [0, 0, 0, 0, 0, 0, 0], "Ti from the precursor alone, with no sink for its carbon": [0, 0, 0, 0, 0, 0, 0], "Ti from the precursor alone, if its residues can form solids, and its carbon graphite, with no barrier": [0, 0, 0, 0, 0, 0, 0.005], "C left in broken ligands by its first dose": [3.0, 3.7, 3.6, 2.6, 2.1, 2.0, 2.1], "at_400_°C_where_the_cycles_give_no_growth": {"left_on_each_nm2": {"Si*": 15, "C*": 2.5, "N*": 0.77, "Ti(Cp)*": 0.17}, "most_limiting_step": "None was confirmed. Making Ti(cyclo[CCHCHCHCH])* → Ti* + cyclo[CCHCHCHCH]* ten times faster both ways raises the growth a few cycles later from 0.0017 to 0.0083, the most of 22 tried that pile up no residue, but that gain fades. Over the last 20 of 200 more cycles the mean growth is 0.0014 with that haste, and 0.0013 without. No other step was followed so long."}}, "RPBE": {"outcomes": {"50 to 650 °C": "no growth of TiSi2"}, "°C": [100, 150, 200, 250, 300, 350, 400], "Ti in a cycle": [0, 0, 0, 0, 0, 0, 0], "Si in a cycle": [0, 0, 0, 0, 0.017, 0, 0], "Ti from the precursor alone, with no sink for its carbon": [0, 0, 0, 0, 0, 0, 0], "Ti from the precursor alone, if its residues can form solids, and its carbon graphite, with no barrier": [0, 0, 0, 0, 0, 0, 0], "still_changing_in_the_last_cycle": "325 °C", "C left in broken ligands by its first dose": [0, 0, 0, 0, 0, 0, 0], "at_400_°C_where_the_cycles_give_no_growth": {"left_on_each_nm2": {"Si*": 9.9}}}, "rev-vdW-DF2, if every adsorbate crowds every other": {"50 to 650 °C": "no growth of TiSi2"}}, "one_simulated_cycle": {"about": "Cycle 100 of rev-vdW-DF2's simulation at 400 °C, on each nm². Only the largest amounts are given.", "doses": [{"dose": "Ti(N(CH3)2)3Cp", "gases_given_off_less_taken_up": {"H2(g)": 0.028}, "left_after_its_purge": {"Si*": 15, "C*": 2.1, "N*": 1.0, "Ti(cyclo[CCHCHCHCH])*": 0.17, "Ti(Cp)*": 0.13}, "change_in_solids": {}}, {"dose": "SiH4", "gases_given_off_less_taken_up": {"H2(g)": 0.038}, "left_after_its_purge": {"Si*": 15, "C*": 2.1, "N*": 1.0, "Ti(cyclo[CCHCHCHCH])*": 0.23, "Ti(Cp)*": 0.066}, "change_in_solids": {}}, {"dose": "H2", "gases_given_off_less_taken_up": {"H2(g)": -0.061}, "left_after_its_purge": {"Si*": 15, "C*": 2.1, "N*": 1.0, "Ti(Cp)*": 0.17, "Ti(cyclo[CCHCHCHCH])*": 0.12}, "change_in_solids": {}}]}, "simulated_window_up_to_400_°C": {"rev-vdW-DF2": "none", "r²SCAN+rVV10": "none", "optB88-vdW": "none", "RPBE": "none", "agreement": "No functional has one.", "rev-vdW-DF2, if every adsorbate crowds every other": "none"}}